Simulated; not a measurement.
{"kind": "the pinning of a ferroelectric domain wall by a point defect", "material": "HfO₂", "phase": "the polar orthorhombic phase (Pca2₁), with its long axis a, its polar and spacer layers of oxygen stacked along b, and its polar axis c. Its non-polar parent is taken as the cubic fluorite", "condition": "on its own relaxed lattice", "wall": "180° wall on (100), with the tetragonal pattern kept and the polar layers in register", "domains": "B is A under the operation (−a,b,−c) about a cation's site of the cubic fluorite. The tetragonal pattern is the oxygen columns' alternating shift along a.", "route": "As the wall moves, each oxygen stays within its own tetrahedron of cations.", "defect": "Y in place of Hf paired with a vacancy of O, with a charge of +1", "site": "at (0, 0, 0) and (0.25, −0.25, 0.25) of the non-polar parent's cell. The oxygen's site has 3 cation neighbours in A and 3 in B", "method": "Plane-wave PAW DFT at 0 K, with no applied field and no zero-point energy, in our DFT code, whose builds are named with the runs below. The main method is r²SCAN+rVV10, on whose forces the structures were relaxed. The periodic cell has 192 sites and two walls, and is 42 Å long. Its vectors are held at the clean cell's, midway through a step. The defect repeats every 7.1 Å along the wall, one to 51 Å², and every energy is for that area. A uniform background balances its charge, with no correction. Its images make a charged sheet, whose field can attract a wall that is more polarisable than a domain. One wall was put at 6 places, 2.6 Å apart. At each, the defect began on its own site, wherever the switching had carried that, and its diffusion wasn't searched. Deep in a domain the defect lies 12.4 Å or more from either wall. Each time DFT relaxed it, the learned potential PET-MAD then relaxed 11 shaken copies, and DFT tried the lowest other forms that it found, and those from the wall's other places, if any. PET-MAD also relaxed up to 26 starts each time with one nearby oxygen moved by about 1 Å. DFT tried up to three low forms from those, and any like forms from the other places, short of a hop, which lowered none of the structures. Switching carries one part of the defect along, and a wall that leaves it behind wasn't calculated. A wall's stated distance leaves out any slide or lean of under a fifth of a step. At its lowest place, the host's moves and any empty site count from a clean cell whose wall lies only about there, which can shift them by 0.1 Å or more. A climbing elastic band joins each place to the next. It began on the clean wall's path, and on another too where PET-MAD found a lower one from other orders of the moving rows. The values in r²SCAN, PBEsol, LDA and HSE06 are single points on the main method's structures, stretched to each one's own lattice, which tend to agree better than separate relaxations would. Our DFT code's energies are on a shifted 2×2×1 k-mesh, at a cutoff of 540 eV (510 in HSE06). Its search for lower electronic states was on for each of those points, which were closed shells, without spin.", "numerical_checks": "For 55 cases in AlN, GaN and ZnO, a cell of 1.5 or 2 times the area, with longer columns, changed 54 bindings by 0.012 eV on average (7% of their mean size, and 0.15 eV at most, though some under 0.04 eV rose by half or more), and one by 0.22 eV, or 46% (GaN's N vacancy with a charge of +3, which took another form in the wider cell). But the barrier through the defect, less the clean wall's, fell in 46 of the 47 that have one, on average by about 100% of its mean size, and in nine enough to change its sign. For three defects in PbTiO₃, at 2.25 times the area, those two changes were 27% and 87%. For six at HfO₂'s Pbca wall, at twice the area, they were 7% and 104%, and for a charged vacancy the second changed sign. At another of HfO₂'s (010) walls three bindings fell by 8 to 38%, most for a charged vacancy that had held the wall partway through a step. So barriers, and such bindings, hold only for the cell that is named. Other walls of fluorites, and the niobates, hadn't been compared so. In 16 cases VASP's bindings on the same structures differed by 4% on average. Three times as many shaken copies changed none of 15 defects in AlN, HfO₂ and PbTiO₃ by over 1 meV, but shakes can miss a lower form altogether. Only fluorites can have had such starts, and the method says if they did. ", "series": ["The 180° wall on (100), with the tetragonal pattern kept and the polar layers in register, moving so that each oxygen stays within its own tetrahedron of cations, in HfO₂, on its own relaxed lattice, with a defect at (0, 0, 0) and (0.25, −0.25, 0.25) of the non-polar parent's cell, in a supercell of 192 sites, changing the defect", "The 180° wall on (100), with the tetragonal pattern kept and the polar layers in register, moving so that each oxygen stays within its own tetrahedron of cations, with Y in place of a cation paired with a vacancy of O, with a charge of +1, at (0, 0, 0) and (0.25, −0.25, 0.25) of the non-polar parent's cell, in a supercell of 192 sites, changing the crystal"], "lab_check": "No measured wall energy, barrier or binding energy was found for HfO₂ or ZrO₂, so these values are unchecked. Of the first twelve 180° walls calculated in Hf₀.₅Zr₀.₅O₂, the main method's lowest is the one that is locally Pbca, which is the one that has been imaged (PMC8814215). That is a weak test, since earlier calculations agree. A preprint's line scans find more La at two of HfO₂'s walls than in the domains (arXiv:2603.15041), and our mark, set beforehand, was that La paired with a vacancy binds by over 0.05 eV at more than half of the walls. It does so at four of the six that were calculated, one of them by only 0.07 eV, and the other two give no binding, since the vacancy hops. That too is weak, as it tests only a sign, and our rule for telling a hop was settled after those runs.", "doubts": ["A free wall's step shifts one domain by 0.7 Å against the other. The fixed cell hinders that, which favours places midway through a step.", "Some of these results are doubtful; see the notes after them."], "frame": "The wall lies in the xy plane, with the domain A above it and B below, and a step moves it upwards, so that B grows. From the non-polar parent, A's cations are shifted against its anions towards +x, and B's towards −x, and at a 90° wall both towards +z as well. A row is a line of atoms along x.", "meanings": "The binding energy is how far the lowest of the wall's places lies below the defect deep in the domain that it prefers. It's about zero or negative for a defect that repels the wall. It's counted from the named site, and another may be far lower even in a domain. The highest climb is the largest rise from any place to a later one as the wall passes, where steps beyond those calculated are taken to have the clean barrier.", "binding_energy_eV": {"r²SCAN+rVV10": 0.565, "r²SCAN": 0.49, "PBEsol": 0.437, "LDA": 0.478, "HSE06": 0.414}, "energy_deep_in_B_less_that_deep_in_A_eV": {"r²SCAN+rVV10": 0.146, "r²SCAN": 0.117, "PBEsol": 0.134, "LDA": 0.169, "HSE06": 0.124}, "clean_wall's_barrier_eV": {"r²SCAN+rVV10": 0.308, "r²SCAN": 0.321, "PBEsol": 0.321, "LDA": 0.316, "HSE06": 0.337}, "highest_climb_to_pass_the_defect_upwards_and_downwards_eV": {"r²SCAN+rVV10": [1.019, 0.881], "r²SCAN": [0.928, 0.819], "PBEsol": [0.892, 0.767], "LDA": [0.964, 0.803], "HSE06": [0.875, 0.758]}, "agreement": "The methods agree on the sign of the defect's binding energy to the wall, and span 27% of the largest value. The methods agree on the sign of the highest climb to pass the defect, in the harder direction, less the clean wall's barrier, and span 24% of the largest value.", "as_the_wall_passes": {"states": ["defect deep in A", "wall 7.2 Å below the pair's middle", "top of band 1", "wall 4.6 Å below the pair's middle", "top of band 2", "wall 2.0 Å above the pair's middle", "top of band 3", "wall 4.3 Å above the pair's middle, in a changed form", "defect deep in B"], "energies_eV": {"r²SCAN+rVV10": [0.0, -0.012, 0.316, -0.039, 0.143, -0.565, -0.055, -0.189, 0.146], "r²SCAN": [0.0, -0.012, 0.329, -0.031, 0.182, -0.49, -0.004, -0.134, 0.117], "PBEsol": [0.0, -0.012, 0.33, -0.028, 0.183, -0.437, 0.027, -0.094, 0.134], "LDA": [0.0, -0.014, 0.325, -0.039, 0.141, -0.478, 0.007, -0.118, 0.169], "HSE06": [0.0, -0.011, 0.344, -0.024, 0.192, -0.414, 0.03, -0.083, 0.124]}}, "in_r²SCAN+rVV10": {"clean_wall_energy_mJ_per_m2": 276, "single_domain": {"lattice_Å": {"a": 5.231, "b": 5.018, "c": 5.043}, "change_of_polarisation_as_the_wall_passes_by_Berry_phases_µC_per_cm2": 108.0}, "deep_in_A": {"Y in place of Hf": {"distances_to_the_nearest_counter_ions_Å": [2.1, 2.11, 2.26, 2.27, 2.29, 2.31, 2.94, 3.39], "Bader_charge": 2.22}, "a vacancy of O": {"distances_of_the_nearest_counter_ions_from_the_empty_site_Å": [2.26, 2.29, 2.34, 3.25]}, "from_the_first_part_to_the_second_Å": [0.81, -0.99, 1.96], "furthest_move_of_a_host_atom": "O, by 0.26 Å"}, "deep_in_B": {"Y in place of Hf": {"distances_to_the_nearest_counter_ions_Å": [2.14, 2.23, 2.23, 2.26, 2.27, 2.32, 2.35, 3.31], "Bader_charge": 2.24}, "a vacancy of O": {"distances_of_the_nearest_counter_ions_from_the_empty_site_Å": [2.26, 2.31, 2.38, 3.22]}, "from_the_first_part_to_the_second_Å": [1.81, -1.65, 2.09], "furthest_move_of_a_host_atom": "O, by 0.36 Å"}, "at_the_lowest_of_the_wall's_places": {"Y in place of Hf": {"distances_to_the_nearest_counter_ions_Å": [2.2, 2.21, 2.21, 2.25, 2.3, 2.32, 2.34, 3.23], "Bader_charge": 2.24}, "a vacancy of O": {"distances_of_the_nearest_counter_ions_from_the_empty_site_Å": [2.15, 2.26, 2.41, 2.91]}, "from_the_first_part_to_the_second_Å": [1.53, -1.55, 1.93], "furthest_move_of_a_host_atom": "O, by 0.53 Å"}}, "from_the_last_filled_level_to_the_first_empty_one_on_the_k-mesh_deep_in_A_deep_in_B_and_at_the_lowest_place_eV": {"about": "The charged sheet bends the bands across this cell, which can narrow these by 1 eV or more, and in a squat cell its images can widen them. So they're neither the crystal's gap nor a lone defect's level.", "r²SCAN+rVV10": [2.83, 2.86, 3.57], "HSE06": [3.87, 3.88, 4.59], "with_the_walls_and_no_defect": {"r²SCAN+rVV10": 4.85, "HSE06": 6.02}}, "structure_in_r²SCAN+rVV10": {"about": "The atoms within 3.9 Å of the first-named part of the defect at the lowest of the wall's places, in Å from it.", "atoms": ["Y 0.000 0.000 0.000", "O -0.734 -1.048 -1.791", "O 1.951 -0.955 -0.381", "O -0.810 -1.675 1.196", "O -1.236 1.433 -1.214", "O -1.288 1.024 1.606", "O 1.313 1.139 1.532", "O 1.363 1.454 -1.230", "O -3.066 -0.902 -0.497", "Hf -2.407 2.305 0.144", "Hf -2.484 0.018 -2.369", "Hf 2.605 0.037 -2.241", "Hf 2.570 2.366 0.318", "O -0.779 3.311 0.861", "Hf 0.047 2.359 -2.678", "Hf -2.473 -2.651 0.318", "Hf -0.041 2.460 2.693", "Hf 0.049 -2.664 -2.636", "Hf 2.636 -2.712 0.144", "Hf -2.573 0.093 2.805", "Hf 2.433 0.105 2.972"]}, "notes_on_the_results": {"doubts": ["In 1 of the 6 relaxed structures, which are marked below, a host atom lies over 1 Å from its place in the clean cell, so the defect has changed its form there. Any value that rests on them includes that change, which in so narrow a cell can take in a whole layer of oxygen. Such a layer can be half reversed, so the wall's stated distances are then only nominal, a lower form at one place may have been refused as another's, and one step's barrier isn't like for like with other defects'.", "From 4 of its places all or part of the flat wall leant or moved, as it relaxed or in the search for lower forms.", "The clean barrier in this cell is 12% below that of the same wall in its narrowest cell, for equal areas.", "At its lowest place the wall is partway through a step. Holding it there costs more for a larger area, so the binding depends on the defects' spacing."]}, "run_times": ["r²SCAN+rVV10 relaxation of the unit cell in our DFT code, with starts or steps proposed by the learned potential PET-MAD, and its Berry phases (12 atoms): 73 s on 8 vCPUs (AMD EPYC).", "r²SCAN+rVV10 relaxations and elastic bands of a clean wall in our DFT code, with starts or steps proposed by the learned potential PET-MAD (96 atoms): 3,454 s on 8 vCPUs (AMD EPYC).", "r²SCAN+rVV10 single points in our DFT code, with a search for lower electronic states (96 atoms): 697 s on 8 vCPUs (AMD EPYC).", "r²SCAN+rVV10 relaxations and elastic bands of the clean wall in the defect's cell, in our DFT code, with starts or steps proposed by the learned potential PET-MAD (192 atoms): 2,606 s on 32 vCPUs (AMD EPYC).", "r²SCAN+rVV10 relaxations of the defect with the wall at one place, in our DFT code, with starts or steps proposed by the learned potential PET-MAD, 8 runs (191 atoms): 358 to 834 s each on 16 vCPUs (AMD EPYC, Intel Xeon).", "r²SCAN+rVV10 relaxations in our DFT code, where the defect's forms at the wall's places differed, from each other's, 2 runs (191 atoms): 1,928 to 6,151 s each on 16 vCPUs (AMD EPYC, Intel Xeon).", "a search by the learned potential PET-MAD for forms of the defect with one anion moved far, and r²SCAN+rVV10 relaxations in our DFT code of any low ones, 8 runs (191 atoms): 238 to 1,392 s each on 16 vCPUs (AMD EPYC, Intel Xeon).", "r²SCAN+rVV10 elastic bands of one step of the wall, in our DFT code, with starts or steps proposed by the learned potential PET-MAD, 3 runs (191 atoms): 1,792 to 8,733 s each on 16 vCPUs (Intel Xeon).", "r²SCAN+rVV10 single points in our DFT code, with a search for lower electronic states, 2 runs (191 to 192 atoms): 1,169 to 2,210 s each on 16 vCPUs (AMD EPYC).", "r²SCAN relaxation of the unit cell in our DFT code, with starts or steps proposed by the learned potential PET-MAD, and its Berry phases (12 atoms): 61 s on 8 vCPUs (AMD EPYC).", "r²SCAN single points in our DFT code, with a search for lower electronic states, 2 runs (191 to 192 atoms): 1,146 to 1,898 s each on 16 vCPUs (AMD EPYC).", "PBEsol relaxation of the unit cell in our DFT code, with starts or steps proposed by the learned potential PET-MAD, and its Berry phases (12 atoms): 63 s on 8 vCPUs (AMD EPYC).", "PBEsol single points in our DFT code, with a search for lower electronic states, 2 runs (191 to 192 atoms): 296 to 456 s each on 16 vCPUs (AMD EPYC).", "LDA relaxation of the unit cell in our DFT code, with starts or steps proposed by the learned potential PET-MAD, and its Berry phases (12 atoms): 55 s on 8 vCPUs (AMD EPYC).", "LDA single points in our DFT code, with a search for lower electronic states, 2 runs (191 to 192 atoms): 282 to 808 s each on 16 vCPUs (AMD EPYC, Intel Xeon).", "HSE06 relaxation of the unit cell in our DFT code, with starts or steps proposed by the learned potential PET-MAD (12 atoms): 63 s on 8 vCPUs (AMD EPYC).", "HSE06 single points in our DFT code, with a search for lower electronic states, 2 runs (191 to 192 atoms): 195 to 250 s each on one H100."]}